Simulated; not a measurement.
{"formula": "YVS4", "space_group": "P-1", "property": "band gap", "method": {"name": "HSE06, without phonons or spin–orbit coupling, but for the values that name the coupling", "program": "dft", "known_error": "We have no test on such crystals, and in our tests on other compounds of early transition metals HSE06 was usually wider than the measured gap, mostly an edge of absorption, by 0.4 to 1.0 eV."}, "notes": ["HSE06's band edges were sought on its k-mesh, at points where the ground state's bands lie at or near their edges, and where its own levels pointed to a narrower gap. So a place that symmetry doesn't fix is usually taken from those bands, and is only rough.", "Coordinates of k are in the reciprocal axes of the conventional cell."], "structure": {"cell": {"a": 6.532, "b": 6.695, "c": 6.795, "alpha": 86.1, "beta": 89.73, "gamma": 81}, "sites": [["Y", "2i", 0.205, 0.201, 0.067], ["V", "2i", 0.2996, 0.7626, 0.8026], ["S", "2i", 0.0798, 0.0326, 0.7352], ["S", "2i", 0.1129, 0.5249, 0.777], ["S", "2i", 0.4021, 0.7819, 0.0993], ["S", "2i", 0.4402, 0.2559, 0.3829]], "relaxed_in": "r²SCAN+rVV10", "starting_structure": "a calculated one from the Open Quantum Materials Database"}, "values": {"band_gap_eV": 2.22, "gap_type": "indirect", "valence_top_at": "near k = (0.4, −0.33, 0)", "conduction_bottom_at": "zone-boundary point k = (0, 0, 0.5)", "least_direct_gap_eV": 2.37, "least_direct_gap_at": "near k = (0.17, 0.06, 0.33)", "band_gap_with_spin_orbit_eV": 2.22}, "ground_state": {"method": "r²SCAN+rVV10", "program": "dft", "energy_above_hull_meV_per_atom": 102, "band_gap_eV": 1.49, "magnetic_order": "none"}, "notes_on_the_results": {"notes": ["Spin–orbit coupling doesn't change the gap in r²SCAN on this structure, and so is taken not to change HSE06's."]}, "run_times": {"this_property": ["HSE06 single point with band energies (12 atoms, 48 k-points, bands at 8 k-points): 24 s on 16 vCPUs (AMD EPYC).", "r²SCAN single point (12 atoms, 36 k-points): 10 s on 4 vCPUs (AMD EPYC).", "r²SCAN single point (12 atoms, 144 k-points): 9 s on 16 vCPUs (AMD EPYC).", "r²SCAN single point with band energies, 2 runs (12 atoms, 36 k-points): 7 s (bands at 90 k-points) and 9 s (bands at 125 k-points) on 16 vCPUs (AMD EPYC).", "r²SCAN+SOC single point with band energies (12 atoms, 36 k-points, with a search for the band edges over many further k-points): 15 s on 16 vCPUs (AMD EPYC).", "Together these used 18 vCPU-minutes.", "Of these, the runs added for a study of the band edges with spin–orbit coupling (methods run: r²SCAN, r²SCAN+SOC) used 11 vCPU-minutes.", "A calculation may also rest on runs that weren't added for it."]}}